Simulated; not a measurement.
{"material": "amorphous Al₂Ca₂O₅ on 4H-SiC", "family": "amorphous insulators on GaN and silicon carbide", "design": {"channel": "4H-SiC", "host": "Ca", "guest": "Al", "share": 0.5, "nitrogen": 0}, "what": "one cell of amorphous Al₂Ca₂O₅", "formula": "Al26Ca26O65", "method": "Quenched from the melt with the learned potential PET-MAD, which also gave the vibrations, and relaxed with its cell in r²SCAN (our DFT code). The gap with vibrations is from one snapshot, so its difference from the gap at rest is noisy. A gap is at Γ. It passes over one filled level for every 20 anions, and up to as many empty ones that are spread over fewer than ten atoms. Our DFT code is version 0.2.0, and VASP is version 6.6.1, in our patched build r10. PET-MAD gives forces in two ways, as the gradient of its energy and by a quicker direct prediction, which needn't agree with it. This cell was quenched with the gradient, and the glasses in the method's own check against measurements with the direct forces. The optical permittivity is from r²SCAN in VASP.", "check_against_measurements": {"summary": "Barriers for holes were compared with 18 photoemission values from three groups, mostly of simple oxides on GaN. A change of insulator within one group's values was 0.63 eV off, against 1.03 eV for predicting no change, but among the metal oxides alone it was hardly better than predicting no change. Barriers for electrons failed the same check (1.6 eV off, no better than no change), and oxynitrides, the interface's own dipole and the other properties are unchecked.", "properties": {"barrier for holes": {"bar": "missed, with an error in a change of 0.63 eV, where 0.5 was allowed and predicting no change gives 1.03", "least_change_taken_as_resolved": "0.65 eV"}}, "failed": {"barrier for electrons": "an error in a change of 1.63 eV, against a bar of 0.50 and 1.60 for predicting no change"}}, "known_limit": "Against 12 measured cases on GaN and SiC, ten of this method's conduction edges were within about 0.8 eV, as often high as low. MgO's was about 3 eV too low, and that of an oxide of Al and Ti 1.5 eV too high. So a change in the barrier for electrons between insulators was no better than predicting none.", "caveats": ["By our own rule, a cell is partly crystallised if its cations' strongest Bragg peak is over half a perfect crystal's. Glassy ones have 0.15 to 0.4 of it, and some lie between.", "The hybrid's gaps of these glasses can miss those of real films by about 2 eV either way. Silica's is 9.9 eV against a measured 8.9 (Afanas'ev and Stesmans, 2000), and MgO's barriers on GaN are 2.3 eV for holes and 0.1 for electrons, against a measured 1.2 and 2.8 (Supardan and colleagues, 2019)."], "quench_ps": 13.8, "partly_crystallised": false, "density_g_cm3": 2.928, "optical_permittivity_zz": 2.888, "gap_ev": {"r2scan": 3.958, "hse06": 4.952, "dielectric_dependent_pbe0": 6.574, "dielectric_dependent_pbe0_with_vibrations": 6.344}, "cations": {"Al": {"anions_around": 4.038, "median_bond_angstrom": 1.764}, "Ca": {"anions_around": 5.692, "median_bond_angstrom": 2.377}}, "largest_force_left_ev_angstrom": 0.03, "structure_from_learned_potential": {"lattice_angstrom": [[11.669, 0.0, 0.0], [0.0, 11.669, 0.0], [0.0, 0.0, 11.669]], "sites_fractional": [["O", 0.1443, 0.6013, 0.6069], ["O", 0.7238, 0.4487, 0.6723], ["Ca", 0.6291, 0.8121, 0.2601], ["O", 0.5928, 0.6966, 0.4345], ["Al", 0.1354, 0.8449, 0.7895], ["Al", 0.5077, 0.2087, 0.8564], ["Al", 0.8422, 0.0329, 0.281], ["Al", 0.7182, 0.3334, 0.7683], ["O", 0.9638, 0.4279, 0.7313], ["Ca", 0.2912, 0.5309, 0.1708], ["O", 0.2878, 0.1894, 0.1085], ["Al", 0.589, 0.0736, 0.3596], ["Ca", 0.5716, 0.8528, 0.5751], ["O", 0.798, 0.8098, 0.9824], ["Al", 0.6771, 0.8971, 0.9594], ["Ca", 0.7437, 0.6146, 0.5304], ["Al", 0.0666, 0.4786, 0.0884], ["O", 0.817, 0.1714, 0.2144], ["O", 0.1856, 0.7028, 0.2201], ["Al", 0.8757, 0.2466, 0.3345], ["O", 0.1414, 0.8939, 0.0738], ["Al", 0.8529, 0.4376, 0.0], ["O", 0.4279, 0.822, 0.2688], ["Al", 0.1088, 0.3667, 0.3234], ["O", 0.2393, 0.0634, 0.5843], ["O", 0.9226, 0.1086, 0.3916], ["Al", 0.7753, 0.6701, 0.0216], ["Ca", 0.972, 0.2519, 0.8274], ["O", 0.3925, 0.5799, 0.5211], ["O", 0.3703, 0.2725, 0.3399], ["O", 0.1708, 0.2264, 0.7722], ["O", 0.5274, 0.104, 0.2253], ["O", 0.7765, 0.4389, 0.1298], ["Al", 0.3954, 0.2612, 0.0406], ["O", 0.573, 0.8341, 0.8699], ["O", 0.74, 0.6547, 0.1703], ["O", 0.0023, 0.832, 0.8533], ["O", 0.9293, 0.945, 0.2034], ["O", 0.7863, 0.3551, 0.8998], ["Al", 0.4662, 0.3673, 0.2732], ["Ca", 0.3337, 0.5868, 0.9095], ["Ca", 0.511, 0.4561, 0.6722], ["Ca", 0.0671, 0.729, 0.0163], ["Ca", 0.4127, 0.1683, 0.5246], ["O", 0.9617, 0.3522, 0.2801], ["O", 0.143, 0.2132, 0.2978], ["O", 0.0248, 0.1248, 0.972], ["O", 0.1568, 0.5593, 0.0019], ["Ca", 0.0955, 0.148, 0.4732], ["O", 0.5994, 0.1882, 0.4597], ["Ca", 0.5699, 0.5456, 0.1058], ["Al", 0.1472, 0.0936, 0.7085], ["Ca", 0.6771, 0.2601, 0.1234], ["O", 0.7589, 0.194, 0.7272], ["O", 0.3851, 0.8617, 0.6473], ["O", 0.5732, 0.3283, 0.8054], ["O", 0.4503, 0.5195, 0.2996], ["O", 0.4447, 0.3783, 0.1194], ["Ca", 0.3182, 0.6774, 0.672], ["Al", 0.8348, 0.5406, 0.2352], ["O", 0.8013, 0.2978, 0.4544], ["Ca", 0.84, 0.8408, 0.74], ["O", 0.6916, 0.7084, 0.7069], ["Al", 0.5081, 0.0378, 0.091], ["O", 0.7506, 0.005, 0.8838], ["O", 0.718, 0.9709, 0.6455], ["O", 0.6193, 0.9364, 0.0905], ["O", 0.4723, 0.6208, 0.7772], ["Ca", 0.0967, 0.5408, 0.7922], ["O", 0.9846, 0.5762, 0.1878], ["O", 0.3688, 0.309, 0.6393], ["O", 0.0534, 0.7288, 0.4103], ["Al", 0.3752, 0.933, 0.3529], ["Al", 0.2819, 0.176, 0.2582], ["O", 0.1554, 0.3946, 0.1729], ["O", 0.6129, 0.3419, 0.2841], ["Al", 0.2885, 0.3169, 0.7671], ["O", 0.5352, 0.0848, 0.7793], ["O", 0.6602, 0.6153, 0.9396], ["O", 0.3685, 0.2654, 0.8904], ["O", 0.9174, 0.6897, 0.6256], ["Ca", 0.1078, 0.8941, 0.264], ["Al", 0.6869, 0.0634, 0.7612], ["Al", 0.655, 0.3268, 0.4294], ["Ca", 0.2049, 0.0527, 0.9873], ["Al", 0.2595, 0.9122, 0.5802], ["Al", 0.5128, 0.5667, 0.4314], ["Al", 0.0788, 0.6273, 0.3023], ["O", 0.2705, 0.8639, 0.4396], ["O", 0.4867, 0.9898, 0.4381], ["O", 0.7118, 0.9847, 0.3427], ["Ca", 0.0351, 0.229, 0.1277], ["Al", 0.595, 0.6916, 0.8231], ["O", 0.1354, 0.8323, 0.6326], ["O", 0.4123, 0.6388, 0.0697], ["Ca", 0.3305, 0.8112, 0.102], ["O", 0.1663, 0.5147, 0.3565], ["O", 0.5907, 0.4507, 0.4868], ["O", 0.5268, 0.1773, 0.0093], ["Ca", 0.4117, 0.9316, 0.8269], ["O", 0.093, 0.3376, 0.4783], ["Al", 0.0533, 0.7119, 0.5618], ["Ca", 0.8292, 0.565, 0.7737], ["O", 0.2819, 0.0305, 0.2912], ["O", 0.3923, 0.9781, 0.0163], ["Ca", 0.8251, 0.1143, 0.5625], ["Ca", 0.2393, 0.4469, 0.5412], ["O", 0.9883, 0.3778, 0.0114], ["O", 0.2273, 0.7383, 0.8431], ["Ca", 0.9343, 0.4284, 0.539], ["Ca", 0.9349, 0.9633, 0.0031], ["Ca", 0.3044, 0.6891, 0.3779], ["O", 0.8393, 0.5438, 0.383], ["O", 0.2014, 0.9823, 0.7992], ["O", 0.2675, 0.4644, 0.771], ["O", 0.8892, 0.584, 0.9669], ["O", 0.0082, 0.1037, 0.6521]]}, "structure_after_r2scan": {"lattice_angstrom": [[11.607, -0.155, -0.085], [-0.155, 11.714, 0.078], [-0.085, 0.078, 11.611]], "sites_fractional": [["O", 0.135, 0.593, 0.6128], ["O", 0.7198, 0.4563, 0.6802], ["Ca", 0.6298, 0.8159, 0.2563], ["O", 0.5897, 0.6961, 0.4299], ["Al", 0.1401, 0.8401, 0.7902], ["Al", 0.5063, 0.2038, 0.8568], ["Al", 0.8396, 0.0381, 0.282], ["Al", 0.7187, 0.3364, 0.7728], ["O", 0.9518, 0.4224, 0.738], ["Ca", 0.2943, 0.5303, 0.1727], ["O", 0.2836, 0.1905, 0.1081], ["Al", 0.5877, 0.0744, 0.362], ["Ca", 0.5713, 0.8552, 0.5746], ["O", 0.8001, 0.8102, 0.9861], ["Al", 0.6811, 0.8978, 0.959], ["Ca", 0.7441, 0.6191, 0.5264], ["Al", 0.0679, 0.4782, 0.0907], ["O", 0.8139, 0.1753, 0.2133], ["O", 0.1926, 0.7032, 0.2209], ["Al", 0.8742, 0.2523, 0.3336], ["O", 0.1326, 0.8919, 0.0725], ["Al", 0.8522, 0.4381, 0.9986], ["O", 0.4297, 0.8331, 0.264], ["Al", 0.1093, 0.3668, 0.3244], ["O", 0.2367, 0.0596, 0.5839], ["O", 0.918, 0.1158, 0.3937], ["Al", 0.7764, 0.6693, 0.0217], ["Ca", 0.9661, 0.2403, 0.8246], ["O", 0.3928, 0.5792, 0.5206], ["O", 0.3725, 0.2698, 0.3393], ["O", 0.1649, 0.223, 0.7658], ["O", 0.5192, 0.0963, 0.2286], ["O", 0.7795, 0.4438, 0.1302], ["Al", 0.395, 0.2586, 0.0395], ["O", 0.5733, 0.8323, 0.8724], ["O", 0.744, 0.6559, 0.1716], ["O", 0.0049, 0.8197, 0.8485], ["O", 0.9295, 0.9529, 0.2086], ["O", 0.7738, 0.3447, 0.9149], ["Al", 0.4681, 0.3654, 0.2703], ["Ca", 0.3379, 0.5868, 0.9109], ["Ca", 0.5109, 0.4567, 0.6739], ["Ca", 0.0611, 0.7237, 0.0158], ["Ca", 0.4147, 0.1697, 0.5273], ["O", 0.9626, 0.356, 0.2763], ["O", 0.1413, 0.2149, 0.2999], ["O", 0.0254, 0.1241, 0.9733], ["O", 0.1579, 0.5605, 0.0017], ["Ca", 0.0925, 0.1478, 0.4743], ["O", 0.603, 0.1892, 0.4604], ["Ca", 0.5721, 0.5471, 0.1099], ["Al", 0.1441, 0.0875, 0.7075], ["Ca", 0.6816, 0.2679, 0.1141], ["O", 0.7609, 0.1985, 0.7295], ["O", 0.3864, 0.8606, 0.6457], ["O", 0.5707, 0.3231, 0.8005], ["O", 0.4528, 0.5159, 0.2978], ["O", 0.4449, 0.3781, 0.1156], ["Ca", 0.3172, 0.6766, 0.6705], ["Al", 0.8384, 0.5431, 0.2363], ["O", 0.8035, 0.3038, 0.4542], ["Ca", 0.8462, 0.8513, 0.7308], ["O", 0.6931, 0.7167, 0.7057], ["Al", 0.5091, 0.0361, 0.0917], ["O", 0.7574, 0.0035, 0.8804], ["O", 0.7146, 0.9769, 0.644], ["O", 0.6239, 0.9416, 0.0882], ["O", 0.4724, 0.6212, 0.7746], ["Ca", 0.095, 0.5246, 0.8008], ["O", 0.9894, 0.5781, 0.1872], ["O", 0.3647, 0.3094, 0.6371], ["O", 0.0557, 0.7258, 0.4098], ["Al", 0.3745, 0.9403, 0.3482], ["Al", 0.2781, 0.1766, 0.2584], ["O", 0.158, 0.3949, 0.1739], ["O", 0.6153, 0.3425, 0.2811], ["Al", 0.2868, 0.3122, 0.7658], ["O", 0.5356, 0.0809, 0.7827], ["O", 0.66, 0.6148, 0.9383], ["O", 0.3659, 0.2558, 0.8883], ["O", 0.9147, 0.6924, 0.6203], ["Ca", 0.1072, 0.8924, 0.2659], ["Al", 0.6874, 0.0654, 0.7617], ["Al", 0.6569, 0.3295, 0.428], ["Ca", 0.2049, 0.0524, 0.9874], ["Al", 0.2618, 0.9105, 0.5758], ["Al", 0.5126, 0.5629, 0.4313], ["Al", 0.0856, 0.6271, 0.3037], ["O", 0.2722, 0.8628, 0.4354], ["O", 0.4826, 0.9939, 0.4427], ["O", 0.709, 0.9864, 0.3453], ["Ca", 0.0333, 0.2291, 0.1273], ["Al", 0.5964, 0.6937, 0.8214], ["O", 0.1405, 0.8254, 0.6325], ["O", 0.416, 0.6416, 0.0727], ["Ca", 0.3256, 0.8092, 0.0979], ["O", 0.17, 0.5138, 0.3577], ["O", 0.5911, 0.449, 0.4868], ["O", 0.5262, 0.1771, 0.0115], ["Ca", 0.409, 0.9224, 0.8293], ["O", 0.0895, 0.3371, 0.4796], ["Al", 0.0534, 0.708, 0.5617], ["Ca", 0.8303, 0.5784, 0.7706], ["O", 0.2728, 0.031, 0.2897], ["O", 0.3907, 0.9772, 0.0164], ["Ca", 0.8187, 0.1215, 0.5607], ["Ca", 0.2383, 0.4472, 0.5431], ["O", 0.988, 0.3803, 0.0094], ["O", 0.2427, 0.746, 0.8472], ["Ca", 0.9378, 0.4344, 0.541], ["Ca", 0.9403, 0.9593, 0.0089], ["Ca", 0.3209, 0.6957, 0.3718], ["O", 0.8419, 0.545, 0.3847], ["O", 0.1999, 0.9806, 0.8014], ["O", 0.2682, 0.4588, 0.7758], ["O", 0.889, 0.5853, 0.9649], ["O", 0.002, 0.0906, 0.6532]]}, "run_times": ["r²SCAN and HSE06 on the channel's crystal in our DFT code (8 atoms): 8 s on 16 vCPUs (Intel Xeon).", "melt and quench of the insulator on the channel with PET-MAD, 10 runs (288 atoms): 717 to 1,830 s each on 16 vCPUs (AMD EPYC, Intel Xeon).", "r²SCAN relaxation of the stack in our DFT code, 10 runs (384 atoms): 203 to 526 s each on 16 vCPUs (AMD EPYC, Intel Xeon).", "melt, quench and vibrations of the glass with PET-MAD, on its energy's gradient, 6 runs (117 atoms): 3,481 to 6,362 s each on 4 vCPUs (AMD EPYC).", "r²SCAN relaxation of the glass in our DFT code, 6 runs (117 atoms): 161 to 256 s each on 16 vCPUs (AMD EPYC, Intel Xeon).", "levels of the glass in our DFT code, once with HSE06 and twice with dielectric-dependent PBE0, 6 runs (117 atoms): 196 to 390 s each on 16 vCPUs (AMD EPYC, Intel Xeon)."]}